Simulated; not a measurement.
{"formula": "Li4Pm3TmTe8", "space_group": "R-3m", "property": "relaxed structure and formation energy", "method": {"name": "r²SCAN+rVV10", "program": "our DFT code"}, "notes": ["A learned potential took the relaxation's first steps, and DFT finished it. No distortion of lower symmetry was looked for, except any that an order of spins or orbitals brings, so the crystal may be unstable against one.", "The values with spin–orbit coupling rest on a further run, with no atom moved. All the others leave it out. In our tests on six compounds, our DFT code and VASP differed by 0.01 eV per atom on average in the coupling's effect on the formation energy.", "The hull is built from a list of measured and predicted phases of these elements, in the same method. Most of those were relaxed by a learned potential and then loosely by DFT, which in a few left the potential's cell as it was.", "The density takes Pm's mass number as 145.", "A label such as Li1 counts that element's sites, in the structure's order.", "The formation energy is relative to bcc Li, double hcp Pm, hcp Tm (taken without spin, though weak 5d moments would lower that metal by about 25 meV per atom in r²SCAN with 4f frozen) and trigonal Te.", "Our list of phases has no other structure of this formula, so none was compared.", "Pm and Tm are calculated as trivalent, with their 4f electrons held in the core, so those moments and levels are left out. Their PAW files are pslibrary's, regenerated with an added f projector that was set by agreement with VASP.", "Holding 4f in the core leaves false steps in formation energy from one lanthanide to the next. The energy above the hull mostly cancels these steps. A frozen 4f shell overstates the lanthanides' contraction. In our r²SCAN tests against measured cells, insulators' volumes were typically 2% too large with Pr or Nd and 1 to 2% too small with Dy to Tm, against 0.5% too large with Y, La or Lu. Tm's empty 4f level may really lie below the conduction band, and narrow the gap.", "Promethium has no stable isotope, so this crystal is radioactive.", "Without spin–orbit coupling, a narrow gap in r²SCAN+rVV10 of a compound of Sb, Te, Hg or Tl can be too wide as well as too narrow.", "With spin–orbit coupling a gap in r²SCAN+rVV10 is usually too narrow, so it needn't be nearer the real one than the gap without.", "Its values with spin–orbit coupling are our DFT code's without it, plus the changes that VASP finds in r²SCAN, since our DFT code can't add it with our PAW files that hold 4f electrons in the core."], "caution": "Some of these results are doubtful; see the notes after them.", "structure": {"cell": {"a": 8.757, "c": 21.126}, "sites": [["Li", "3a", 0, 0, 0], ["Li", "9e", 0.5, 0, 0], ["Pm", "9d", 0.5, 0, 0.5], ["Tm", "3b", 0, 0, 0.5], ["Te", "6c", 0, 0, 0.2539], ["Te", "18h", 0.1625, 0.8375, 0.5856]], "relaxed_in": "r²SCAN+rVV10", "before_relaxation": {"source": "a calculated one from the Alexandria database", "space_group": "R-3m", "cell": {"a": 8.806, "c": 21.246}, "sites": [["Li", "3a", 0, 0, 0], ["Li", "9e", 0.5, 0, 0], ["Pm", "9d", 0.5, 0, 0.5], ["Tm", "3b", 0, 0, 0.5], ["Te", "6c", 0, 0, 0.2539], ["Te", "18h", 0.1627, 0.8373, 0.5858]]}}, "values": {"formation_energy_eV_per_atom": -1.52, "energy_above_hull_meV_per_atom": 0, "band_gap_eV": 1.07, "density_g_per_cm3": 5.87, "volume_Å3_per_atom": 29.23, "magnetic_order_without_4f_moments": "none", "formation_energy_with_spin_orbit_eV_per_atom": -1.507, "band_gap_with_spin_orbit_eV": 0.81, "dimensions_of_bonding": 3, "is_polar": false, "nearest_neighbours_Å": {"Li–Te": 3.03, "Tm–Te": 3.06, "Pm–Te": 3.13}, "neighbours": {"Li1": "6 Te at 3.11 Å [LiTe₆ octahedron]", "Li2": "6 Te at 3.03 Å [LiTe₆ octahedron]", "Pm": "6 Te (2 at 3.13 and 4 at 3.14 Å) [PmTe₆ octahedron]", "Tm": "6 Te at 3.06 Å [TmTe₆ octahedron]", "Te1": "3 Li at 3.03 Å and 3 Pm at 3.13 Å", "Te2": "3 Li (2 at 3.03 and 1 at 3.11 Å), 1 Tm at 3.06 Å and 2 Pm at 3.14 Å"}, "lowest_mixture_of_other_formulas": [{"formula": "Pm2Te3", "space_group": "Pnma", "share_of_atoms": 0.469, "formation_energy_eV_per_atom": -1.732, "structure_is_by_analogy": true}, {"formula": "Li2Te", "space_group": "Fm-3m", "share_of_atoms": 0.281, "formation_energy_eV_per_atom": -1.178, "structure_is_from": "the Materials Project"}, {"formula": "LiTmTe2", "space_group": "P-3m1", "share_of_atoms": 0.25, "formation_energy_eV_per_atom": -1.508, "structure_is_from": "Alexandria"}], "energy_above_that_mixture_meV_per_atom": 0}, "notes_on_the_results": {"notes": ["Through its 6 Te, Li1 shares edges with 6 Li and 6 Pm, and corners with 6 Tm. Through its 6 Te, Li2 shares edges with 6 Li, 4 Pm and 2 Tm, and corners with 6 Pm. Through its 6 Te, Pm shares edges with 6 Li, 4 Pm and 2 Tm, and corners with 6 Li. Through its 6 Te, Tm shares edges with 6 Li and 6 Pm, and corners with 6 Li.", "No moments survive from a start with parallel spins.", "Whether the band gap is direct is left open, since the calculated cell is nearly 4 copies of a smaller one, whose bands it folds together.", "In VASP's r²SCAN, the gap with spin–orbit coupling is 0.84 eV, against 1.11 eV without it. Its band edges weren't searched for again with spin–orbit coupling, so its gap with that may be too wide."], "on_the_method": {"known_error": "On compounds with a large volume per atom in our tests, it missed measured formation enthalpies by 0.06 eV per atom and volumes by 1.7% on average. Its competing phases and elements may have used any of our builds. Put on one zero, their energies agreed within 0.13 meV per atom in nine of ten, but about one magnetic run in fifty ended in another state."}}, "run_times": {"relaxation_and_ground_state": ["The learned potential PET-OMat, first guess at the structure, which DFT may not use (16 atoms): 7 s on 4 vCPUs (AMD EPYC).", "Our DFT code, r²SCAN+rVV10 single point (16 atoms, 3×3×3 k-mesh, spin-polarised): 21 s on 4 vCPUs (Intel Xeon).", "Our DFT code, r²SCAN+rVV10 single point (16 atoms, 108 k-points): 11 s on 16 vCPUs (Intel Xeon).", "Our DFT code, r²SCAN+rVV10 relaxation (16 atoms, 3×3×3 k-mesh, 5 steps): 14 s on 16 vCPUs (Intel Xeon).", "Our DFT code, r²SCAN+rVV10 single point with band energies (16 atoms, 3×3×3 k-mesh, bands at 35 k-points): 12 s on 16 vCPUs (Intel Xeon).", "Our DFT code, r²SCAN+rVV10 single point with band energies (16 atoms, 3×3×3 k-mesh, bands at 3 k-points): 22 s on 4 vCPUs (Intel Xeon)."]}}